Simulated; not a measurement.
{"formula": "RbNaCdSe2", "space_group": "P3m1", "property": "spin–orbit splittings at the band edges", "method": {"name": "r²SCAN with spin–orbit coupling", "program": "dft", "known_error": "In our tests on 11 semiconductors with no atom heavier than tellurium, r²SCAN's split-off energies were typically 5% under the measured ones (in Carrier and Wei, arXiv:cond-mat/0403409), while its gaps are usually too narrow, and its spin splittings have had only one test against measurement (Sakano et al., arXiv:1205.3005)."}, "notes": ["The bands, and so the gap, were made self-consistent with spin–orbit coupling, with no atom moved.", "The remaining notes are on the crystal's structure and ground state.", "The gap in r²SCAN+rVV10 is typically 20 to 30% too narrow, by our tests."], "caution": "Some of these results are doubtful; see the notes after them.", "structure": {"cell": {"a": 4.588, "c": 8.047}, "sites": [["Rb", "1a", 0, 0, 0], ["Na", "1b", "1/3", "2/3", 0.3537], ["Cd", "1c", "2/3", "1/3", 0.5979], ["Se", "1b", "1/3", "2/3", 0.7147], ["Se", "1c", "2/3", "1/3", 0.2703]], "relaxed_in": "r²SCAN+rVV10", "starting_structure": "a calculated one, made by putting other elements into a structure from the Materials Project or the Crystallography Open Database and relaxing it with the learned potential PET-OMat"}, "values": {"r²SCAN_gap_without_the_coupling_eV": 1.17, "r²SCAN_gap_with_the_coupling_eV": 1.06, "valence_top_at": "Γ", "conduction_bottom_at": "Γ", "valence_spin_splitting_meV": 0, "valence_spin_splitting_coefficient_α_eV_Å": "under 0.05", "conduction_spin_splitting_meV": 0, "conduction_spin_splitting_coefficient_α_eV_Å": "under 0.05"}, "ground_state": {"method": "r²SCAN+rVV10", "program": "dft", "energy_above_hull_meV_per_atom": 36, "magnetic_order": "none"}, "notes_on_the_results": {"notes": ["Without the coupling, the valence edge at Γ has three levels within 329 meV. With it, the second pair of levels there lies 169 meV lower than the first, and the third 507 meV lower. The closest fit to one threefold level has a split-off energy of 304 meV. That doesn't count as a value, since levels so far apart may be unrelated, and fit by chance.", "Without the coupling, the conduction edge isn't a threefold level that lies clear of the other bands, so it gets no split-off energy.", "Spins at the valence edge: the band's two branches lie within 1 meV of each other. Near Γ they have no splitting that is linear in k, or one with a coefficient under 0.05 eV Å. The fit gives about 0.008, which is too small to be resolved here.", "Spins at the conduction edge: the band's two branches lie within 1 meV of each other. Near Γ they have no splitting that is linear in k, or one with a coefficient under 0.05 eV Å. The fit gives about 0.027, which is too small to be resolved here.", "The remaining notes are on the crystal's structure and ground state.", "The crystal lies 36 meV per atom above another structure of this formula, one from our own calculations in space group C2/m."]}, "run_times": {"this_property": ["r²SCAN single point, 2 runs (5 atoms): 7 s (75 k-points) and 16 s (320 k-points) on 4 vCPUs (Intel Xeon).", "r²SCAN single point with band energies, 2 runs (5 atoms, 75 k-points): 6 s (bands at 4 k-points) and 18 s (bands at 76 k-points) on 4 vCPUs (Intel Xeon).", "r²SCAN+SOC single point with band energies (5 atoms, 75 k-points, with a search for the band edges over many further k-points): 16 s on 16 vCPUs (Intel Xeon).", "Together these used 7.4 vCPU-minutes."]}}